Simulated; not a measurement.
{"formula": "La7ScAl8O24", "space_group": "Pm-3m", "property": "Bader charges", "method": {"name": "r²SCAN, with Bader's analysis of the density", "program": "our DFT code", "known_error": "In our tests on over 100 crystals, our DFT code's and VASP's mean charges of an element differed by 0.01 e in the median, and by about 0.3 e at most, in perchlorates, where our DFT code's match a calculation with all the electrons."}, "notes": ["A Bader charge is not an oxidation state: in a salt it's usually smaller, and in an alloy it also counts how the atoms share the space.", "Our own script averages the atoms' charges, and gives any maximum of the density on a bond between two like atoms of a non-metal or metalloid to those atoms.", "The remaining notes are on the crystal's structure and ground state.", "The gap in r²SCAN is typically 20 to 30% too narrow, by our tests."], "values": {"mean_charges_e": {"La": 2.15, "Sc": 2.14, "Al": 2.6, "O": -1.58}, "mean_basin_volumes_Å3": {"La": 16.5, "Sc": 10.2, "Al": 3.0, "O": 11.6}}, "structure": {"cell": {"a": 7.533}, "sites": [["La", "1a", 0, 0, 0], ["La", "3c", 0, 0.5, 0.5], ["La", "3d", 0.5, 0, 0], ["Sc", "1b", 0.5, 0.5, 0.5], ["Al", "8g", 0.2524, 0.2524, 0.2524], ["O", "12i", 0, 0.2511, 0.2511], ["O", "12j", 0.5, 0.2544, 0.2544]], "relaxed_in": "r²SCAN", "starting_structure": "a calculated one from the Materials Project"}, "ground_state": {"method": "r²SCAN", "program": "our DFT code", "energy_above_hull_meV_per_atom": 65, "magnetic_order": "none"}, "run_times": {"this_property": ["Our DFT code, r²SCAN single point with Bader charges (40 atoms, 5×5×5 k-mesh): 34 s on 4 vCPUs (AMD EPYC)."]}}